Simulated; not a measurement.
{"step": "CH2CH* → C2H2* + H*", "face": "ZrSi₂(021)", "about": "Part of a network of reactions for the thermal atomic layer deposition of ZrSi2 on itself. The slab was cut from the crystal at rev-vdW-DF2's lattice (a = 3.698, b = 14.789, c = 3.674 Å), and is 8.9 Å thick, with its lowest 56% of atoms held and Si outermost. In rev-vdW-DF2 it had the lowest surface energy, by only 2.8%, of 36 endings of 9 low-index faces that aren't polar, each in its smallest cell, at chemical potentials midway between those of the film's equilibria with its two neighbouring solids. In rev-vdW-DF2's tests of this slab with Cl, CO and an adatom, a finer k-mesh than the energies' moved an energy of adsorption by up to 0.02 eV (1.3%), a wider cell (where the site was the same) by 0.03 eV (2.3%), and more held layers by 0.10 eV (7.1%), where the percentages are of those energies' mean size. By rev-vdW-DF2's static energies this ending would take up more Si even at the film's Si-poor limit, so a lone fragment here binds to a face that would probably be partly covered.", "method": "Plane-wave PAW DFT in our DFT code. rev-vdW-DF2 made the structures and vibrations, from starts that learned potentials proposed, and r²SCAN+rVV10, optB88-vdW and RPBE are single points on those structures. optB88-vdW is close kin to rev-vdW-DF2, so their agreement shows little, and RPBE has no dispersion, so it binds large fragments too weakly. A star marks what is adsorbed. Each fragment is alone in its cell on a clean face, where a film that grows is crowded and rough. Energies are electronic, with no zero-point energy unless they say so. The slab is Zr18Si36, with its lowest 30 atoms held, in a cell of 0.92 nm² by 25 Å, with a dipole correction. Its k-mesh is 2×2 shifted for structures and 3×3 for energies, which are extrapolated from a Gaussian smearing of 0.2 eV. Each energy had a search for lower electronic states. rev-vdW-DF2's also tested for a magnet, and the other methods have spin only where it found one. Wavenumbers are with the slab held still, so by the reduced mass the stretch of a bond to one of its atoms is too low, by up to about half where that atom is much the lighter. Reactants and products are each at their lowest found, and apart, from runs that aren't among those timed here. Atoms count as bonded within 1.22 times the sum of their covalent radii plus 0.1 Å, and hollows of different stacking aren't told apart.", "search": "The learned potential PET-MAD began 18 scans and 40 guesses with the bonds half made, and refined the lowest, which it also tried at 24 other places. Another learned potential climbed from 32 copies of the lowest tops. DFT tried 1 of the lowest paths, and a lower one may exist. Moves between sites and conformers are taken to be faster than the step. One calculator jumped between all these structures, which is the likely cause of any warning on its trajectory's energy.", "known_errors": ["Against 15 barriers of small molecules on Ru, Rh, Ir and NiAl, derived from measurements (three are those of functionals that match molecular beams, one of them RPBE), the mean absolute error was 0.41 eV (46% of the mean size) in rev-vdW-DF2, 0.50 (55%) in r²SCAN+rVV10, 0.35 (39%) in optB88-vdW and 0.16 (18%) in RPBE. On average rev-vdW-DF2 put the 7 from the gas 0.56 eV (77%) too low, the 5 splittings on the surface 0.29 eV (31%) too low and the 3 recombinations 0.28 eV (22%) too high. In rev-vdW-DF2, 29 differences between them of over 0.2 eV (0.87 on average) were 58% off, and 86% had the right sign. So rev-vdW-DF2 missed our pass mark (0.2 eV and 25%, with differences under 50% off and 85% right in sign). RPBE met it. Trends between faces are barely tested. No measured case had a halogen, a precursor or a large ligand, or was on Mo or a silicide.", "A random 162 steps were searched again on PET-MAD alone, about three times as hard and from another seed. In rev-vdW-DF2 its top was over 0.1 eV lower (about 14% of a typical barrier) in 24, and that much higher in 11. Only 10 of the lower ones were converged saddles that lead to the products, and those were at most 0.5 eV lower.", "As a test of the program alone, VASP made r²SCAN+rVV10 single points on the same structures for 1099 steps of smaller fragments without spin. Its barriers differed from our DFT code's by a mean 0.004 eV (0.6% of their mean size), and by at most 0.03."], "outcome": "The top is a saddle that was converged on DFT's forces, with a negative curvature along its mode. DFT relaxations from its two sides gave the structures before and after it. Those could stop at 0.05 eV/Å, so either may be a shelf and no true minimum.", "top_above_the_reactants_eV": {"rev-vdW-DF2": 0.87, "r²SCAN+rVV10": 0.96, "optB88-vdW": 0.95, "RPBE": 1.01, "range": "0.14 eV, 15% of their mean size (0.09 eV without RPBE)"}, "reaction_energy_eV": {"rev-vdW-DF2": 0.07, "r²SCAN+rVV10": -0.02, "optB88-vdW": 0.11, "RPBE": 0.15, "range": "0.17 eV, of values near zero (0.13 eV without RPBE)", "signs": "too near zero to tell"}, "rates": {"about": "By transition-state theory, at kT/h over the highest in free energy of the top and the two sides, with no tunnelling, diffusion or count of equivalent paths. Where two fragments meet, a constant is per site, and is to be multiplied by both coverages. The adsorbate's atoms vibrate harmonically on a rigid slab, with imaginary modes and those under 50 cm⁻¹ raised to that, which understates the entropy of what is loosely bound.", "°C": [200, 300, 400], "forward": {"rev-vdW-DF2_zero_point_change_to_the_top_eV": -0.18, "rev-vdW-DF2_prefactor_over_the_top_at_300_°C_per_s": "2.7e+12", "log10_rate_constant_per_s": {"rev-vdW-DF2": [5.0, 6.3, 7.3], "r²SCAN+rVV10": [4.1, 5.6, 6.6], "optB88-vdW": [4.1, 5.6, 6.7], "RPBE": [3.5, 5.1, 6.2], "range": [1.5, 1.2, 1.1], "range_without_RPBE": [0.9, 0.7, 0.7]}}, "backward": {"rev-vdW-DF2_zero_point_change_to_the_top_eV": -0.07, "rev-vdW-DF2_prefactor_over_the_top_at_300_°C_per_s": "8.6e+12", "log10_rate_constant_per_s": {"rev-vdW-DF2": [5.0, 6.4, 7.4], "r²SCAN+rVV10": [3.1, 4.9, 6.1], "optB88-vdW": [4.6, 6.1, 7.1], "RPBE": [4.4, 5.9, 7.0], "range": [1.9, 1.5, 1.3], "range_without_RPBE": [1.9, 1.5, 1.3]}}}, "in_rev-vdW-DF2": {"apart": {"CH2CH*": "C to 1 Si and 1 Zr; C to 1 Zr", "C2H2*": "C to 1 Si and 1 Zr (×2)", "H*": "H to 1 Si and 1 Zr"}, "along_the_path": {"before": {"eV_against_the_top_on_the_structures_mesh": -0.88, "parting_C3–H5_Å": 1.09, "bonded": "C to 1 Si and 1 Zr; C to 1 Zr"}, "top": {"eV_against_the_top_on_the_structures_mesh": 0.0, "parting_C3–H5_Å": 1.58, "bonded": "C to 1 Si and 1 Zr; C to 2 Zr; H to 1 Si and 1 Zr"}, "after": {"eV_against_the_top_on_the_structures_mesh": -0.25, "parting_C3–H5_Å": 2.45, "bonded": "C to 1 Si and 1 Zr; C to 2 Zr; H to 1 Si and 1 Zr"}}, "at_the_top": {"bonds_to_the_slab_Å": {"C1–Si(s)": [1.89], "C1–Zr(s)": [2.44], "C3–Zr(s)": [2.52, 2.53], "H5–Si(s)": [1.74], "H5–Zr(s)": [2.1]}, "own_bonds_Å": {"C1–H2": 1.1, "C1–C3": 1.42, "C3–H4": 1.1}, "bader_charge_e": -1.59, "bader_charges_e": {"C1": -0.9, "H2": 0.04, "C3": -0.48, "H4": 0.04, "H5": -0.29}, "work_function_eV": {"clean": 4.95, "with_it": 4.55}, "d_band_centre_of_the_bonded_atoms_when_clean_eV": 1.31, "largest_move_of_a_slab_atom_Å": 0.22, "wavenumbers_cm-1": "872i 249 278 391 428 556 689 859 1011 1068 1123 1198 1217 2943 2995", "structure_Å": "C1 0.00 0.00 0.82; H2 0.30 0.49 1.75; C3 -1.32 -0.49 0.72; H4 -1.90 -0.44 1.66; H5 -1.25 -2.05 0.43; Zr(s) -0.91 1.26 -1.06; Si(s) 1.35 -0.29 -0.47; Zr(s) -2.77 -1.67 -0.97; Si(s) -0.58 -3.31 -0.56"}}, "run_times": ["a search for a fragment's poses with the learned potential PET-MAD (59 atoms): 112 s on 16 vCPUs (AMD EPYC).", "a search for a step's saddles with the learned potential PET-MAD (59 atoms): 533 s on 16 vCPUs (AMD EPYC).", "rev-vdW-DF2 search for a saddle and its ends in our DFT code, with the learned potential PET-MAD choosing the steps (59 atoms): 231 s on 16 vCPUs (AMD EPYC).", "rev-vdW-DF2 relaxation of a slab in our DFT code (54 atoms): 18 s on 16 vCPUs (AMD EPYC).", "rev-vdW-DF2 single point on a slab in our DFT code, with a search for lower electronic states, 3 runs (54 to 59 atoms): 11 to 119 s each on 16 vCPUs (AMD EPYC).", "r²SCAN+rVV10 single point on a slab in our DFT code, with a search for lower electronic states, 2 runs (54 to 59 atoms): 105 to 127 s each on 16 vCPUs (Intel Xeon).", "optB88-vdW single point on a slab in our DFT code, with a search for lower electronic states, 2 runs (54 to 59 atoms): 46 to 50 s each on 16 vCPUs (Intel Xeon).", "RPBE single point on a slab in our DFT code, with a search for lower electronic states, 2 runs (54 to 59 atoms): 16 to 37 s each on 16 vCPUs (AMD EPYC).", "searches for saddles and their ends with a learned potential, and not DFT (59 atoms): 15 s on one shared H100.", "rev-vdW-DF2 force constants of an adsorbate by finite differences in our DFT code (59 atoms): 228 s on 16 vCPUs (Intel Xeon)."]}